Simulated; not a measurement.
{"fragment": "SiH2Cl2", "formula": "SiH2Cl2", "face": "CoSi₂(110)", "about": "Part of a network of reactions for the thermal atomic layer deposition of CoSi2 on itself. The slab was cut from the crystal at rev-vdW-DF2's lattice (a = 5.349 Å), and is 7.6 Å thick, with its lowest 60% of atoms held and Co and Si outermost. In rev-vdW-DF2 its surface energy is 16% above that of the lowest face that was tried, (111), at chemical potentials midway between those of the film's equilibria with its two neighbouring solids. In rev-vdW-DF2's tests of this slab with Cl, CO and an adatom, a finer k-mesh than the energies' moved an energy of adsorption by up to 0.03 eV (1.8%), a wider cell (where the site was the same) by 0.02 eV (1.3%), and more held layers by 0.03 eV (1.8%), where the percentages are of those energies' mean size.", "method": "Plane-wave PAW DFT. rev-vdW-DF2 made the structures and vibrations, from starts that learned potentials proposed, and r²SCAN+rVV10, optB88-vdW and RPBE are single points on those structures. optB88-vdW is close kin to rev-vdW-DF2, so their agreement shows little, and RPBE has no dispersion, so it binds large fragments too weakly. A star marks what is adsorbed. Each fragment is alone in its cell on a clean face, where a film that grows is crowded and rough. Energies are electronic, with no zero-point energy unless they say so. The slab is Co30Si60, with its lowest 54 atoms held, in a cell of 1.21 nm² by 25 Å, with a dipole correction. Its k-mesh is 2×2 shifted for structures and 3×3 shifted for energies, which are extrapolated from a Gaussian smearing of 0.2 eV. Each energy had a search for lower electronic states. rev-vdW-DF2's also tested for a magnet, and the other methods have spin only where it found one. Free molecules and solids were relaxed in rev-vdW-DF2 too, in cells and meshes of their own, and each method has one cutoff for them and the slab. Atoms count as bonded within 1.22 times the sum of their covalent radii plus 0.1 Å, and hollows of different stacking aren't told apart. Wavenumbers are with the slab held still, so by the reduced mass the stretch of a bond to one of its atoms is too low, by up to about half where that atom is much the lighter.", "search": "The learned potential PET-MAD relaxed 112 starts, which were made by bringing the free molecule down onto the face, so a form that lies behind a barrier isn't among them. It then tried 64 changes to the lowest. Another learned potential relaxed 144 more starts. DFT relaxed 6 of the proposed structures.", "known_errors": ["Against 9 binding energies of H, O and small molecules on Ru, Rh and Ir, derived from measurements, the mean absolute error was 0.33 eV (29% of the mean size) in rev-vdW-DF2, 0.49 (43%) in r²SCAN+rVV10, 0.33 (29%) in optB88-vdW and 0.29 (25%) in RPBE. In rev-vdW-DF2, all of them were too strong. RPBE's error is mostly that of NH₃ and two alkanes, which it binds too weakly or not at all. In rev-vdW-DF2, 7 differences between them of over 0.2 eV (0.61 on average) were 25% off, and 100% had the right sign. So rev-vdW-DF2 missed our pass mark (0.2 eV and 25%, with differences under 50% off and 85% right in sign). Trends between faces are barely tested. No measured case had a halogen, a precursor or a large ligand, or was on Mo or a compound.", "A random 75 early fragments were searched again, about three times as hard and from another seed. In rev-vdW-DF2 that found a state over 0.1 eV lower (3% of a mean formation energy) in 6 of them, by at most 0.8 eV. The larger ones among them had had about 50 to 65 starts on PET-MAD, where later ones have 112."], "first_starts_that_became_something_else_on_PET-MAD": {"SiHCl2* + H*": 38}, "adsorption_energy_eV": {"reaction": "SiH2Cl2(g) → SiH2Cl2*", "rev-vdW-DF2": -0.43, "r²SCAN+rVV10": -0.48, "optB88-vdW": -0.5, "RPBE": 0.17, "range": "0.67 eV, 170% of their mean size (0.07 eV without RPBE)", "signs": "differ, but only by RPBE's"}, "formation_energy_eV": {"reaction": "2 HCl(g) + SiH4(g) → SiH2Cl2* + 2 H2(g)", "rev-vdW-DF2": -2.02, "r²SCAN+rVV10": -2.14, "optB88-vdW": -2.15, "RPBE": -1.25, "range": "0.90 eV, 48% of their mean size (0.13 eV without RPBE)", "signs": "agree"}, "desorption": {"about": "Whole, by detailed balance with an ideal gas, assuming that every collision sticks with no barrier, on 15 sites a nm². It may react sooner. The adsorbate's atoms vibrate harmonically on a rigid slab, with imaginary modes and those under 50 cm⁻¹ raised to that, which understates the entropy of what is loosely bound.", "°C": [200, 300, 400], "rev-vdW-DF2_zero_point_change_on_adsorbing_eV": 0.01, "free_energy_of_adsorption_at_10_Pa_eV": {"rev-vdW-DF2": [0.76, 0.99, 1.22], "r²SCAN+rVV10": [0.71, 0.94, 1.17], "optB88-vdW": [0.69, 0.92, 1.15]}, "log10_rate_constant_per_s": {"rev-vdW-DF2": [12.0, 12.6, 13.0], "r²SCAN+rVV10": [11.5, 12.2, 12.6], "optB88-vdW": [11.2, 11.9, 12.4], "range": [0.8, 0.7, 0.6]}, "unbound_at_this_structure_or_too_weakly_bound_for_a_rate_in": ["RPBE"]}, "in_rev-vdW-DF2": {"bonded": "Cl to 1 Co", "bonds_to_the_slab_Å": {"Cl5–Co(s)": [2.52]}, "own_bonds_Å": {"Cl1–Si2": 2.05, "Si2–H3": 1.48, "Si2–H4": 1.48, "Si2–Cl5": 2.1}, "bader_charge_e": -0.01, "bader_charges_e": {"Cl1": -0.74, "Si2": 2.71, "H3": -0.63, "H4": -0.63, "Cl5": -0.72}, "work_function_eV": {"clean": 5.09, "with_it": 4.91}, "d_band_centre_of_the_bonded_atoms_when_clean_eV": -1.17, "largest_move_of_a_slab_atom_Å": 0.14, "wavenumbers_cm-1": "19 30 58 65 69 87 188 466 540 568 665 799 878 2197 2229", "structure_Å": "Cl1 0.00 0.00 5.34; Si2 -0.24 0.40 3.34; H3 -0.68 1.80 3.17; H4 0.99 0.03 2.60; Cl5 -1.79 -0.83 2.65; Co(s) -1.63 -0.69 0.14"}, "doubts": ["Some of these results are doubtful; see the notes after them."], "notes_on_the_results": {"doubts": ["In DFT 5 of its 6 starts didn't stay whole, and the lowest of those became SiHCl2* + H*, so this minimum may be a high and short-lived one, whose energy is no guide to how strongly the face binds it."]}, "run_times": ["a search for a fragment's poses with the learned potential PET-MAD (95 atoms): 604 s on 16 vCPUs (AMD EPYC).", "relaxations with a learned potential, and not DFT (95 atoms): 22 s on one shared H100.", "rev-vdW-DF2 relaxation of a slab, 7 runs (90 to 95 atoms): 25 to 668 s each on 16 vCPUs (AMD EPYC, Intel Xeon).", "rev-vdW-DF2 single point on a slab, with a search for lower electronic states, 3 runs (90 to 95 atoms): 59 to 470 s each on 16 vCPUs (AMD EPYC, Intel Xeon).", "r²SCAN+rVV10 single point on a slab, with a search for lower electronic states, 2 runs (90 to 95 atoms): 132 to 158 s each on 16 vCPUs (AMD EPYC).", "optB88-vdW single point on a slab, with a search for lower electronic states, 2 runs (90 to 95 atoms): 81 to 154 s each on 16 vCPUs (Intel Xeon).", "RPBE single point on a slab, with a search for lower electronic states, 2 runs (90 to 95 atoms): 38 to 39 s each on 16 vCPUs (AMD EPYC).", "rev-vdW-DF2 force constants of an adsorbate by finite differences in the DFT code (95 atoms): 1,335 s on 16 vCPUs (Intel Xeon)."]}